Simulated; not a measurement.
{"step": "SiH3Cl* → SiH3* + Cl*", "covered_by": "N(CH3)2*, 5 in the cell, or 4.0 a nm²", "face": "tetragonal WSi₂(112)", "about": "Part of a network of reactions for the thermal atomic layer deposition of WSi2 on itself. The slab was cut from the crystal at rev-vdW-DF2's lattice (a = 3.226, c = 7.858 Å), and is 8.4 Å thick, with its lowest 57% of atoms held and Si outermost. In rev-vdW-DF2 it had the lowest surface energy of 19 endings of 9 low-index faces that aren't polar, each in its smallest cell, at chemical potentials midway between those of the film's equilibria with its two neighbouring solids. In rev-vdW-DF2's tests of this slab with Cl, CO and an adatom, a finer k-mesh than the energies' moved an energy of adsorption by up to 0.005 eV (0.3%), a wider cell (where the site was the same) by 0.04 eV (2.4%), and more held layers by 0.09 eV (5.5%), where the percentages are of those energies' mean size. Its outer atoms shift off their symmetric places, in patterns that lie within 0.02 eV a cell of one another. The film is taken to be this form of the crystal, though it may grow in another, or be amorphous.", "method": "Plane-wave PAW DFT in our DFT code. rev-vdW-DF2 made the structures and vibrations, from starts that learned potentials proposed, and r²SCAN+rVV10, optB88-vdW and RPBE are single points on those structures. optB88-vdW is close kin to rev-vdW-DF2, so their agreement shows little. RPBE has no dispersion, so it binds large fragments too weakly, to the slab and to each other. A star marks what is adsorbed. Energies are electronic, with no zero-point energy unless they say so. PET-MAD ran with D3 dispersion. The slab is W24Si60, with its lowest 48 atoms held, in a cell of 1.24 nm² by 27.5 Å, with a dipole correction. Its k-mesh is 2×2 shifted for structures and 3×3 for energies, which are extrapolated from a Gaussian smearing of 0.2 eV. Each energy had a search for lower electronic states. rev-vdW-DF2's also tested for a magnet, and the other methods have spin only where it found one. In a bond or a structure the slab's atoms are marked (s) and the layer's (l), and z is from the slab's highest atom under the layer alone. Atoms count as bonded within 1.22 times the sum of their covalent radii plus 0.1 Å, and hollows of different stacking aren't told apart. Wavenumbers are with the slab held still, so by the reduced mass the stretch of a bond to one of its atoms is too low, by up to about half where that atom is much the lighter. The layer is held still too, so the stretch of a heavy atom's bond to one of its light atoms can be several times too low. The layer's copies are spectators, and whatever the equation names is added to them. Every structure has that same count, which stay whole on the slab but are arranged anew, and its energy is taken against the layer alone, as its own search arranged it, which needn't be the lowest way. What is added can squeeze the spectators into the rest of a small cell, which can cost more than on a wide face at this coverage. Only a metal atom that is added, bare or in a complex, may bond to spectators, and not if one of its ligands is their like. Any other bond to one counts as another species, and so as another step. Whether such a layer would form, or last at a process's temperature, isn't tested here. Each reactant and product is at its lowest found, in a cell of its own with the whole layer. But SiH3Cl* was sought by landing the free molecule, so a lower form may lie behind a barrier. A path may pass through such a form, and the values still count from the given one.", "the_layer_alone_in_rev-vdW-DF2": {"copies_by_their_bonds": {"N to 1 Si": 5}}, "search": "The learned potential PET-MAD began 18 scans and 40 guesses with the bonds half made, tried tops in 112 further arrangements of the spectators, and refined the lowest. DFT tried 3 of its lowest paths, and a lower one may exist. Moves between sites, of the spectators too, are taken to be faster than the step.", "known_errors": ["Against 15 barriers of small molecules on Ru, Rh, Ir and NiAl, derived from measurements (three are those of functionals that match molecular beams, one of them RPBE), the mean absolute error was 0.41 eV (46% of the mean size) in rev-vdW-DF2, 0.50 (55%) in r²SCAN+rVV10, 0.35 (39%) in optB88-vdW and 0.16 (18%) in RPBE. On average rev-vdW-DF2 put the 7 from the gas 0.56 eV (77%) too low, the 5 splittings on the surface 0.29 eV (31%) too low and the 3 recombinations 0.28 eV (22%) too high. In rev-vdW-DF2, 29 differences between them of over 0.2 eV (0.87 on average) were 58% off, and 86% had the right sign. So rev-vdW-DF2 missed our pass mark (0.2 eV and 25%, with differences under 50% off and 85% right in sign). RPBE met it. Trends between faces are barely tested. No measured case had a halogen, a precursor or a large ligand, or was on Mo or a silicide.", "That check is of clean faces. Among spectators only two values were checked, water's binding among O on Ru and CO's barrier to burning among O on Rh (with 0.44 of a layer, against the measured 0.5), and the mean absolute error was 0.18 eV (20% of the mean size) in rev-vdW-DF2, 0.33 (37%) in r²SCAN+rVV10, 0.18 (21%) in optB88-vdW and 0.27 (30%) in RPBE. These are too few for a pass.", "A lower arrangement may exist. A fragment that is no step's reactant has seldom had such a start.", "Of 161 random states and tops on covered faces, a search twice as long from another seed found one lower by over 0.1 eV for 29 (18%), by 1.12 eV at most, and only a higher one for 25. It found one for 1 of the 2 that had none.", "In 14 random cases with no spin in the narrower cells, VASP's r²SCAN+rVV10 gave the saddles' heights over their two ends within 0.008 eV of this program's on average (1.0% of their mean size), and 0.04 eV at worst."], "outcome": "The top is a saddle that was converged on DFT's forces, with a negative curvature along its mode. DFT relaxations from its two sides gave the structures before and after it. Those could stop at 0.05 eV/Å, so either may be a shelf and no true minimum.", "top_above_the_reactants_eV": {"covered": {"rev-vdW-DF2": 1.4, "r²SCAN+rVV10": 1.39, "optB88-vdW": 1.54, "RPBE": 2.53, "range": "1.14 eV, 66% of their mean size (0.15 eV without RPBE)"}, "clean": {"rev-vdW-DF2": 0.27, "r²SCAN+rVV10": 0.32, "optB88-vdW": 0.34, "RPBE": 0.45}}, "top_above_the_free_molecule_eV": {"covered": {"rev-vdW-DF2": 1.09, "r²SCAN+rVV10": 1.06, "optB88-vdW": 1.13, "RPBE": 2.73, "range": "1.67 eV, 111% of their mean size (0.07 eV without RPBE)", "signs": "agree"}, "clean": {"rev-vdW-DF2": -0.07, "r²SCAN+rVV10": -0.03, "optB88-vdW": -0.06, "RPBE": 0.6}}, "top_above_the_products_eV": {"covered": {"rev-vdW-DF2": 2.2, "r²SCAN+rVV10": 2.28, "optB88-vdW": 2.34, "RPBE": 2.57, "range": "0.37 eV, 16% of their mean size (0.14 eV without RPBE)"}, "clean": {"rev-vdW-DF2": 1.54, "r²SCAN+rVV10": 1.74, "optB88-vdW": 1.6, "RPBE": 1.76}}, "reaction_energy_eV": {"covered": {"rev-vdW-DF2": -0.79, "r²SCAN+rVV10": -0.89, "optB88-vdW": -0.8, "RPBE": -0.04, "range": "0.85 eV, 135% of their mean size (0.10 eV without RPBE)", "signs": "agree"}, "clean": {"rev-vdW-DF2": -1.28, "r²SCAN+rVV10": -1.43, "optB88-vdW": -1.26, "RPBE": -1.3}}, "rise_of_the_top_from_the_clean_face_eV": {"rev-vdW-DF2": 1.16, "r²SCAN+rVV10": 1.09, "optB88-vdW": 1.18, "RPBE": 2.13, "range": "1.04 eV, 75% of their mean size (0.09 eV without RPBE)", "signs": "agree"}, "rates": {"about": "By transition-state theory, at kT/h over the highest in free energy of the top and the two sides, with no tunnelling, diffusion or count of equivalent paths. Where two fragments meet, a constant is per site, and is to be multiplied by both coverages. The adsorbate's atoms vibrate harmonically on a rigid slab, with imaginary modes and those under 50 cm⁻¹ raised to that, which understates the entropy of what is loosely bound. They leave out the layer's own vibrations and the entropy of its arrangements.", "°C": [200, 300, 400], "forward": {"rev-vdW-DF2_zero_point_change_to_the_top_eV": -0.02, "rev-vdW-DF2_prefactor_over_the_top_at_300_°C_per_s": "1.2e+11", "log10_rate_constant_per_s": {"rev-vdW-DF2": [-3.7, -1.1, 0.7], "r²SCAN+rVV10": [-3.6, -1.0, 0.8], "optB88-vdW": [-5.2, -2.4, -0.4], "RPBE": [-15.7, -11.0, -7.7], "range": [12.1, 10.0, 8.5], "range_without_RPBE": [1.6, 1.4, 1.2]}}, "backward": {"rev-vdW-DF2_zero_point_change_to_the_top_eV": 0.0, "rev-vdW-DF2_prefactor_over_the_top_at_300_°C_per_s": "3.1e+12", "log10_rate_constant_per_s": {"rev-vdW-DF2": [-10.9, -6.8, -3.9], "r²SCAN+rVV10": [-11.8, -7.5, -4.6], "optB88-vdW": [-12.5, -8.1, -5.1], "RPBE": [-14.9, -10.1, -6.7], "range": [4.0, 3.3, 2.8], "range_without_RPBE": [1.6, 1.3, 1.2]}}, "from_the_gas": {"about": "Of an ideal gas that is trapped at every collision, and then either leaves or takes this step, on 15 sites a nm². It assumes a free way to where the path begins, which may be a ready hole in the layer, so the real chance may be orders of magnitude lower.", "collisions_per_site_and_s_at_10_Pa": [9900.0, 9000.0, 8300.0], "log10_chance_per_collision_if_the_way_in_is_free": {"rev-vdW-DF2": [-16.2, -14.0, -12.4], "r²SCAN+rVV10": [-15.8, -13.7, -12.2], "optB88-vdW": [-16.5, -14.3, -12.7], "RPBE": [-33.6, -28.3, -24.6], "range": [17.8, 14.6, 12.4], "range_without_RPBE": [0.7, 0.6, 0.5]}}}, "in_rev-vdW-DF2": {"apart": {"SiH3Cl*": "it lies clear of the slab", "Cl*": "Cl to 1 Si", "SiH3*": "Si to 1 Si"}, "along_the_path": {"before": {"eV_against_the_top_on_the_structures_mesh": -0.95, "parting_Si1–Cl5_Å": 2.07, "bonded": "it lies clear of the slab"}, "top": {"eV_against_the_top_on_the_structures_mesh": 0.0, "parting_Si1–Cl5_Å": 2.34, "bonded": "Si to 1 Si; Cl to 1 Si"}, "after": {"eV_against_the_top_on_the_structures_mesh": -0.98, "parting_Si1–Cl5_Å": 3.42, "bonded": "Si to 1 Si; Cl to 1 Si"}}, "at_the_top": {"bonds_to_the_slab_Å": {"Si1–Si(s)": [2.73], "Cl5–Si(s)": [2.53]}, "own_bonds_Å": {"Si1–H2": 1.49, "Si1–H3": 1.51, "Si1–H4": 1.5, "Si1–Cl5": 2.34}, "bader_charge_e": -0.28, "bader_charges_e": {"Si1": 2.3, "H2": -0.65, "H3": -0.6, "H4": -0.65, "Cl5": -0.68}, "work_function_eV": {"the_layer_alone": 3.69, "with_it": 3.69}, "wavenumbers_cm-1": "178i 90 106 153 171 223 412 536 609 858 882 968 2001 2108 2170", "to_the_nearest_spectators_Å": ["H2–H(l) 2.06", "Cl5–H(l) 2.89", "Si1–N(l) 3.04"], "structure_Å": "Si1 0.00 0.00 2.07; H2 1.46 -0.10 2.33; H3 -0.45 -1.26 1.36; H4 -0.64 -0.07 3.42; Cl5 -0.29 2.31 2.22; Si(s) 0.47 0.40 -0.59; Si(s) -0.29 3.04 -0.20; H(l) 2.92 1.29 2.78; H(l) 1.37 4.63 1.72; N(l) -2.98 -0.50 1.79"}}, "notes": ["In RPBE the reactant lies above the free molecule at this structure, so barriers and rates from that state mean little there."], "doubts": ["Some of these results are doubtful; see the notes after them."], "notes_on_the_results": {"doubts": ["In rev-vdW-DF2 2 of 3 starts of SiH3* on the clean face didn't stay as they were. The lowest of those became SiH2* + H*, 0.44 eV below the given state, which may be short-lived."]}, "run_times": ["a search for a fragment's layers with the learned potential PET-MAD (165 atoms): 5,395 s on 16 vCPUs (AMD EPYC).", "anneals by molecular dynamics, and relaxations with a learned potential, and not DFT (129 atoms): 86 s on one shared H100.", "relaxations with a learned potential, and not DFT (129 atoms): 1 s on one shared H100.", "rev-vdW-DF2 relaxation of a slab in our DFT code, 5 runs (129 atoms): 134 to 486 s each on 16 vCPUs (AMD EPYC, Intel Xeon).", "rev-vdW-DF2 single point on a slab in our DFT code, with a search for lower electronic states, 4 runs (129 to 134 atoms): 40 to 751 s each on 16 vCPUs (AMD EPYC).", "a search for a fragment's poses with the learned potential PET-MAD (89 atoms): 133 s on 16 vCPUs (AMD EPYC).", "a search for a step's saddles with the learned potential PET-MAD, 2 runs (89 to 134 atoms): 1,237 to 3,125 s each on 16 vCPUs (AMD EPYC).", "a search for a fragment's poses among spectators with the learned potential PET-MAD (134 atoms): 875 s on 16 vCPUs (Intel Xeon).", "rev-vdW-DF2 search for a saddle and its ends in our DFT code, with the learned potential PET-MAD choosing the steps (134 atoms): 1,072 s on 16 vCPUs (AMD EPYC).", "r²SCAN+rVV10 single point on a slab in our DFT code, with a search for lower electronic states, 2 runs (129 to 134 atoms): 128 s each on 16 vCPUs (AMD EPYC).", "optB88-vdW single point on a slab in our DFT code, with a search for lower electronic states, 2 runs (129 to 134 atoms): 52 to 56 s each on 16 vCPUs (AMD EPYC).", "RPBE single point on a slab in our DFT code, with a search for lower electronic states, 2 runs (129 to 134 atoms): 35 to 72 s each on 16 vCPUs (AMD EPYC, Intel Xeon).", "rev-vdW-DF2 force constants of an adsorbate by finite differences in our DFT code (134 atoms): 879 s on 16 vCPUs (Intel Xeon)."]}